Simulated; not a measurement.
{"formula": "Ba3SrTi4O12", "space_group": "I4mm", "property": "core-level shift in X-ray photoemission", "of": {"line": "Sr 3d", "reference": "strontium, in space group 225"}, "method": {"name": "r²SCAN without spin–orbit coupling, with a core electron taken out of one atom in a supercell of 80 atoms, and the valence electrons relaxed (ΔSCF). Our own script subtracts the reference crystal's result", "program": "VASP 6.6.1, with our DFT code and pydefect 0.10.1 for a charged supercell's images", "known_error": "In our tests on 16 lines of oxides with a gap, 11 shifts were 0.4 to 1.5 eV above the measured ones, by 1.1 on average, and the others, which were Ti's and those of the narrow-gap Bi₂O₂Se, were up to 0.8 below them."}, "notes": ["The hole leaves the supercell charged. The screening part includes a correction of +0.38 eV for its periodic images, with the electrons' permittivity of 5.1 to 5.7 that our DFT code gives in r²SCAN.", "Counted from the valence band's top, as the known error's measurements of such crystals are too, a shift tells as much of that top as of the atom's charge. Counted from the Fermi level, as most spectra are, the line would lie higher by up to that top's real distance from the conduction band. The top is r²SCAN's, whose error differs between kinds of state, so a small shift between two crystals with unlike tops may be the functional's.", "A positive shift is a higher binding energy than the reference's. The initial-state part is from the level's depth in the ground state, and the screening part is positive where the hole is screened less well than in the reference. Satellites, vibrations and surfaces are left out.", "The level's depth is from the crystal's own cell, and the screening part from two runs of the supercell with the same settings, with the hole and without. There the hole's atom is a species of its own, and the others may have softer PAW files.", "The reference was calculated at its measured structure.", "The remaining notes are on the crystal's structure and ground state.", "The gap in r²SCAN is typically 20 to 30% too narrow, by our tests."], "structure": {"cell": {"a": 7.912, "c": 8.123}, "sites": [["Ba", "2a", 0, 0, 0], ["Ba", "4b", 0, 0.5, 0.0006], ["Sr", "2a", 0, 0, 0.5089], ["Ti", "8c", 0.2492, 0.2492, 0.2591], ["O", "8c", 0.2466, 0.2466, 0.4848], ["O", "8d", 0.2476, 0, 0.7399], ["O", "8d", 0.2492, 0, 0.2408]], "relaxed_in": "r²SCAN", "starting_structure": "an ordered model of a disordered alloy, made by putting other elements into a structure from the Materials Project or the Crystallography Open Database and relaxing it with the learned potential PET-OMat"}, "values": {"binding_energy_from_the_valence_band_top_eV": 131.62, "binding_energy_shift_eV": -2.58, "initial_state_part_eV": -4.15, "screening_part_eV": 1.57, "counted_from": "the valence band's top", "reference_counted_from": "the Fermi level"}, "ground_state": {"method": "r²SCAN", "program": "our DFT code", "energy_above_hull_meV_per_atom": 6, "magnetic_order": "none"}, "run_times": {"this_property": ["Our DFT code, r²SCAN DFPT permittivity and Born charges with their ground state (20 atoms, 72 k-points, further k-points of its own for the field's response): 20 s on 16 vCPUs (AMD EPYC).", "pydefect, image-charge correction: 2 s on 4 vCPUs (AMD EPYC).", "Its runs, timed or not, include those on its reference."]}}